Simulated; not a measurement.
{"formula": "RbAg(SeO4)2", "space_group": "C2/m", "property": "band gap", "method": {"name": "HSE06, without phonons or spin–orbit coupling, but for the values that name the coupling", "program": "dft", "known_error": "In our one test on a compound with trivalent Cu, Ag or Au, the mixed-valent AgO, HSE06's gap was a few tenths of an eV narrower than the measured one, though it often overstates other metals' gaps between d levels."}, "notes": ["HSE06's band edges were sought on its k-mesh, at points where the ground state's bands lie at or near their edges, and where its own levels pointed to a narrower gap. So a place that symmetry doesn't fix is usually taken from those bands, and is only rough.", "Coordinates of k are in the reciprocal axes of the conventional cell."], "values": {"band_gap_eV": 2.13, "gap_type": "indirect", "valence_top_at": "zone-boundary point k = (1, 0, −0.5)", "conduction_bottom_at": "near k = (0.01, 0.5, −0.47)", "least_direct_gap_eV": 2.18, "least_direct_gap_at": "near k = (0.01, 0.5, −0.47)", "band_gap_with_spin_orbit_eV": 2.14}, "structure": {"cell": {"a": 10.591, "b": 5.315, "c": 7.467, "beta": 116.18}, "sites": [["Rb", "2a", 0, 0, 0], ["Ag", "2d", 0, 0.5, 0.5], ["Se", "4i", 0.1998, 0, 0.6551], ["O", "4i", 0.1771, 0, 0.4271], ["O", "4i", 0.3595, 0, 0.828], ["O", "8j", 0.1178, 0.2472, 0.7057]], "relaxed_in": "r²SCAN", "starting_structure": "a calculated one from the Alexandria database"}, "ground_state": {"method": "r²SCAN", "program": "dft", "energy_above_hull_meV_per_atom": 36, "band_gap_eV": 1.08, "magnetic_order": "none"}, "notes_on_the_results": {"notes": ["The gap with spin–orbit coupling is HSE06's, plus the 0.01 eV that the coupling adds to the gap in r²SCAN on this structure.", "In hindsight, the test on AgO probably shows no error of HSE06's."]}, "run_times": {"this_property": ["HSE06 single point with band energies (12 atoms, 100 k-points, bands at 6 k-points): 13 s on 16 vCPUs (AMD EPYC).", "r²SCAN+SOC single point with band energies (12 atoms, 60 k-points, with a search for the band edges over many further k-points): 18 s on 16 vCPUs (Intel Xeon).", "Together these used 8.3 vCPU-minutes.", "Of these, the runs added for a study of the band edges with spin–orbit coupling (methods run: r²SCAN+SOC) used 4.8 vCPU-minutes.", "A calculation may also rest on runs that weren't added for it."]}}